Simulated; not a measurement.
{"material": "ZrAg on 6H-SiC(0001)", "family": "contacts to silicon carbide", "design": {"semiconductor": "6H-SiC", "face": "(0001)", "contact": "ZrAg"}, "name": "ZrAg on 6H-SiC(0001)", "semiconductor": "6H-SiC", "semiconductor_face": "(0001)", "contact": "ZrAg", "contact_structure": "relaxed from COD 1509569", "contact_space_group": "P4/nmm", "spin": "none, so any magnetic order is left out", "terminating_element": null, "segregated_element": null, "method": "Periodic cells of alternating semiconductor and contact, each with two interfaces and its own orientation of the contact, which takes the strain. The learned potential PET-MAD chose each cell's endings and arrangement. Our DFT code then relaxed all but the semiconductor's middle in r²SCAN (PAW, 480 eV). A barrier joins r²SCAN's Fermi level to the bulk's HSE06 band edges through the electrostatic potential in that middle, with spin–orbit coupling in the valence edge. It is the named face's, and the interface energy is the mean of that face's and the opposite one's. The interface energy is against the bulk semiconductor and the strained contact, whose strain energy is the learned potential's, at the chemical potentials given, which are in the middle of any range that is left free, and against the pure element for any added atoms. That with no reservoir has each cell at the potentials that favour it least, of those that the two crystals allow. A relaxation has settled once its forces are under 0.12 eV/Å and the next step promises under 0.03 eV, or once they are under 0.35 eV/Å and two steps have gained under 0.03 eV.", "check_against_measurements": {"summary": "This method failed its comparison with measurements on such contacts. Against 8 published barriers of cleanly laid or reacted contacts on bare 6H-SiC, it was 0.39 eV off (root mean square), and 0.18 eV too high on average. Seven more, on oxygen-covered 3C-SiC, were 0.71 eV too low. Over all 15, the difference between two contacts was 0.51 eV off, which is worse than the 0.41 eV of predicting none, and had the right sign in only 12 of 23 pairs that differ by 0.2 eV or more. Most compounds, and interface energies, are unchecked. The calculated gaps are 0.11 to 0.14 eV under the measured ones in Hara's thesis (Kyoto University). So these values are this method's, and aren't known to be a real contact's.", "properties": {}}, "notes": ["with one cell, the barrier is that of the arrangement found, and another search could give a different one", "on this polar face the barrier is rough, as the potential's slope in the semiconductor's middle is followed in a straight line to the face", "every interface is clean and at 0 K; the search lets the outer 3 to 4 Å of each crystal mix, which for a reactive metal can take up most or all of the contact, as that may be only 11 Å thick", "the search is short and can miss the lowest arrangement, and the barriers have no image lowering or band bending", "the k-mesh is shifted to leave out the zone's centre, so states at a band's very edge aren't sampled; a negative barrier means that the Fermi level lies in the band, and its size is rough", "VASP supplied the band edges' small steps from the k-mesh to the true extrema, and the spin–orbit shift", "the search could add or remove outer atoms, so the element that meets the contact needn't be the one that usually ends this face"], "electron_barrier_eV": 1.13, "hole_barrier_eV": 1.78, "hse06_band_gap_eV": 2.91, "interface_energy_J_per_m2": 1.64, "interface_energy_with_no_reservoir_J_per_m2": 1.8, "values_are": "means over the cells", "cells_without_a_result": 0, "barrier_standard_error_eV": 0.27, "barrier_standard_error_is": "from the 0.27 eV by which such a contact's cells usually scatter", "chemical_potentials_against_the_elements_eV": {"Si": -0.36, "C": -0.36, "Zr": -0.13, "Ag": -0.13}, "cells": [{"contact_face": "(100)", "contact_strains_percent": [2.2, -7.0], "area_angstrom2": 65.6, "formula": "C72Ag26Si75Zr28", "electron_barrier_eV": 1.13, "hole_barrier_eV": 1.78, "interface_energy_J_per_m2": 1.64, "rough_electron_barrier_at_the_opposite_face_eV": 1.5, "k_mesh": [4, 4, 1], "largest_force_eV_per_angstrom": 0.078, "relaxation_settled": true, "thickest_mixed_layer_angstrom": 0.1, "contact_atoms": 54, "contact_atoms_over_3.6_angstrom_from_the_semiconductors": 36, "structure_from_the_learned_potential": {"lattice_angstrom": [[6.153, 0.0, 0.0], [0.0, 10.658, 0.0], [-0.747, -1.072, 40.27]], "species": ["Zr", "Zr", "Zr", "Ag", "Ag", "Ag", "Ag", "Ag", "Zr", "Zr", "Zr", "Zr", "Si", "C", "C", "C", "C", "C", "C", "C", "C", "Si", "Si", "Si", "Si", "Si", "Si", "Si", "Si", "C", "C", "C", "C", "C", "C", "C", "C", "Si", "Si", "Si", "Si", "Si", "Si", "Si", "Si", "C", "C", "C", "C", "C", "C", "C", "C", "Si", "Si", "Si", "Si", "Si", "Si", "Si", "Si", "C", "C", "C", "C", "C", "C", "C", "C", "Si", "Si", "Si", "Si", "Si", "Si", "Si", "Si", "C", "C", "C", "C", "C", "C", "C", "C", "Si", "Si", "Si", "Si", "Si", "Si", "Si", "Si", "C", "C", "C", "C", "C", "C", "C", "C", "Si", "Si", "Si", "Si", "Si", "Si", "Si", "Si", "C", "C", "C", "C", "C", "C", "C", "C", "Si", "Si", "Si", "Si", "Si", "Si", "Si", "Si", "C", "C", "C", "C", "C", "C", "C", "C", "Si", "Si", "Si", "Si", "Si", "Si", "Si", "Si", "C", "C", "C", "C", "C", "C", "C", "C", "Si", "Si", "Si", "Si", "Si", "Si", "Si", "Si", "Si", "Zr", "Zr", "Si", "Ag", "Ag", "Ag", "Zr", "Ag", "Ag", "Ag", "Zr", "Zr", "Zr", "Zr", "Zr", "Zr", "Ag", "Ag", "Ag", "Zr", "Zr", "Zr", "Ag", "Ag", "Ag", "Zr", "Zr", "Zr", "Ag", "Ag", "Ag", "Zr", "Zr", "Zr", "Ag", "Ag", "Ag", "Zr", "Zr", "Zr", "Ag", "Ag", "Ag"], "cartesian_positions_angstrom": [[2.15, 4.147, -14.682], [2.108, 7.495, -14.516], [2.18, 0.536, -14.528], [5.247, 4.172, -14.473], [5.395, 0.577, -14.321], [5.167, 7.337, -14.159], [0.826, 2.772, -12.739], [0.644, 9.062, -12.638], [3.917, 9.448, -12.388], [4.102, 2.406, -12.296], [3.207, 5.529, -12.198], [0.124, 5.502, -12.113], [1.722, 0.612, -12.054], [6.141, 3.56, -10.466], [4.559, 0.903, -10.455], [3.118, 3.548, -10.437], [4.635, 6.199, -10.433], [1.564, 6.182, -10.423], [6.114, 8.911, -10.38], [3.09, 8.924, -10.347], [1.509, 0.868, -10.252], [6.106, 1.781, -9.803], [3.088, 7.144, -9.806], [1.564, 4.388, -9.792], [0.001, 7.151, -9.795], [4.629, 4.423, -9.756], [1.521, 9.727, -9.733], [4.622, 9.815, -9.716], [3.057, 1.771, -9.719], [3.083, 7.097, -7.896], [1.542, 4.426, -7.891], [6.134, 1.783, -7.888], [0.007, 7.099, -7.891], [4.623, 4.437, -7.866], [4.614, 9.786, -7.838], [3.073, 1.786, -7.844], [1.532, 9.76, -7.841], [4.618, 7.991, -7.25], [0.008, 5.327, -7.253], [3.078, 5.325, -7.254], [1.543, 7.984, -7.24], [1.523, 2.662, -7.238], [0.002, 0.009, -7.226], [4.614, 2.666, -7.226], [3.066, -0.001, -7.221], [-0.0, 0.004, -5.335], [3.073, 0.001, -5.333], [1.532, 2.664, -5.344], [0.002, 5.329, -5.354], [4.613, 2.665, -5.338], [3.076, 5.328, -5.355], [1.54, 7.988, -5.345], [4.616, 7.99, -5.352], [4.615, 9.769, -4.72], [1.536, 9.767, -4.718], [6.15, 1.778, -4.714], [4.616, 4.442, -4.723], [3.073, 1.778, -4.717], [1.538, 4.441, -4.723], [6.154, 7.103, -4.722], [3.078, 7.102, -4.722], [4.615, 9.77, -2.831], [1.538, 9.77, -2.831], [6.153, 1.776, -2.831], [4.615, 4.441, -2.831], [3.077, 1.776, -2.831], [1.538, 4.441, -2.831], [6.153, 7.105, -2.831], [3.077, 7.105, -2.831], [3.077, 8.882, -2.204], [6.153, 8.882, -2.204], [4.615, 0.888, -2.204], [3.077, 3.553, -2.204], [1.538, 0.888, -2.204], [6.153, 3.553, -2.204], [4.615, 6.217, -2.204], [1.538, 6.217, -2.204], [3.077, 8.882, -0.317], [6.153, 8.882, -0.317], [4.615, 0.888, -0.317], [3.077, 3.553, -0.317], [1.538, 0.888, -0.317], [6.153, 3.553, -0.317], [4.615, 6.217, -0.317], [1.538, 6.217, -0.317], [0.0, 0.0, 0.314], [3.077, 0.0, 0.314], [1.538, 2.664, 0.314], [0.0, 5.329, 0.314], [4.615, 2.664, 0.314], [3.077, 5.329, 0.314], [1.538, 7.993, 0.314], [4.615, 7.993, 0.314], [0.0, 0.0, 2.206], [3.077, 0.0, 2.206], [1.538, 2.664, 2.206], [0.0, 5.329, 2.206], [4.615, 2.664, 2.206], [3.077, 5.329, 2.206], [1.538, 7.993, 2.206], [4.615, 7.993, 2.206], [3.077, 8.882, 2.831], [6.153, 8.882, 2.831], [4.615, 0.888, 2.831], [3.077, 3.553, 2.831], [1.538, 0.888, 2.831], [6.153, 3.553, 2.831], [4.615, 6.217, 2.831], [1.538, 6.217, 2.831], [3.078, 8.88, 4.73], [6.155, 8.887, 4.73], [4.611, 0.884, 4.716], [3.077, 3.551, 4.721], [1.537, 0.888, 4.72], [6.154, 3.553, 4.723], [4.617, 6.219, 4.722], [1.54, 6.221, 4.719], [4.613, 9.771, 5.358], [1.543, 9.774, 5.357], [6.146, 1.77, 5.334], [4.612, 4.443, 5.344], [3.077, 1.77, 5.342], [1.542, 4.448, 5.339], [6.156, 7.109, 5.348], [3.078, 7.101, 5.354], [6.137, 1.764, 7.216], [1.546, 4.45, 7.229], [0.004, 7.112, 7.238], [4.608, 4.448, 7.238], [3.076, 1.774, 7.238], [3.08, 7.099, 7.254], [1.55, 9.781, 7.258], [4.612, 9.775, 7.263], [1.515, 2.662, 7.8], [-0.001, 5.329, 7.848], [4.618, 2.673, 7.848], [1.545, 8.002, 7.87], [4.617, 7.994, 7.874], [0.005, 10.652, 7.884], [3.08, 5.329, 7.896], [3.082, 10.666, 7.904], [1.477, 2.652, 9.658], [0.001, 5.314, 9.736], [4.615, 2.686, 9.746], [1.557, 8.0, 9.756], [4.621, 7.982, 9.764], [0.016, 10.63, 9.789], [3.085, 5.312, 9.851], [3.088, 0.026, 9.863], [3.039, 1.861, 10.293], [1.517, 4.391, 10.349], [0.019, 7.092, 10.355], [6.123, 1.754, 10.393], [3.081, 7.122, 10.439], [4.632, 9.736, 10.471], [4.66, 4.426, 10.472], [1.559, 9.742, 10.489], [2.058, 2.836, 12.38], [2.975, 5.285, 12.604], [3.188, 0.442, 12.61], [0.295, 6.913, 12.673], [5.994, 9.406, 12.735], [5.908, 4.432, 12.912], [6.116, 1.471, 12.937], [2.915, 8.286, 13.1], [4.458, 2.897, 14.742], [4.592, 6.462, 14.813], [4.587, 10.214, 14.984], [1.448, 2.989, 14.998], [1.335, 6.488, 15.06], [1.355, 10.139, 15.101], [3.191, 8.306, 16.747], [3.172, 1.258, 16.844], [3.199, 4.725, 16.775], [6.036, 8.305, 16.771], [6.043, 1.327, 16.775], [6.031, 4.669, 16.747], [1.384, 6.517, 18.548], [1.376, 10.104, 18.55], [1.378, 2.999, 18.627], [4.642, 6.519, 18.557], [4.644, 10.11, 18.545], [4.646, 3.0, 18.672], [3.174, 8.326, 20.343], [3.175, 1.173, 20.408], [3.17, 4.796, 20.398], [6.072, 8.33, 20.322], [6.069, 1.155, 20.414], [6.064, 4.819, 20.412], [1.371, 6.601, 22.185], [1.389, 10.039, 22.225], [1.373, 2.988, 22.159], [4.64, 6.638, 22.174], [4.656, 10.01, 22.215], [4.646, 2.986, 22.155], [3.204, 8.286, 24.081], [3.2, 1.197, 23.938], [3.171, 4.81, 23.894], [6.047, 8.274, 24.134], [6.052, 1.207, 23.983], [6.004, 4.825, 23.944]]}, "structure_relaxed_in_r2scan": {"lattice_angstrom": [[6.153, 0.0, 0.0], [0.0, 10.658, 0.0], [-0.836, -1.094, 40.302]], "species": ["Zr", "Zr", "Zr", "Ag", "Ag", "Ag", "Ag", "Ag", "Zr", "Zr", "Zr", "Zr", "Si", "C", "C", "C", "C", "C", "C", "C", "C", "Si", "Si", "Si", "Si", "Si", "Si", "Si", "Si", "C", "C", "C", "C", "C", "C", "C", "C", "Si", "Si", "Si", "Si", "Si", "Si", "Si", "Si", "C", "C", "C", "C", "C", "C", "C", "C", "Si", "Si", "Si", "Si", "Si", "Si", "Si", "Si", "C", "C", "C", "C", "C", "C", "C", "C", "Si", "Si", "Si", "Si", "Si", "Si", "Si", "Si", "C", "C", "C", "C", "C", "C", "C", "C", "Si", "Si", "Si", "Si", "Si", "Si", "Si", "Si", "C", "C", "C", "C", "C", "C", "C", "C", "Si", "Si", "Si", "Si", "Si", "Si", "Si", "Si", "C", "C", "C", "C", "C", "C", "C", "C", "Si", "Si", "Si", "Si", "Si", "Si", "Si", "Si", "C", "C", "C", "C", "C", "C", "C", "C", "Si", "Si", "Si", "Si", "Si", "Si", "Si", "Si", "C", "C", "C", "C", "C", "C", "C", "C", "Si", "Si", "Si", "Si", "Si", "Si", "Si", "Si", "Si", "Zr", "Zr", "Si", "Ag", "Ag", "Ag", "Zr", "Ag", "Ag", "Ag", "Zr", "Zr", "Zr", "Zr", "Zr", "Zr", "Ag", "Ag", "Ag", "Zr", "Zr", "Zr", "Ag", "Ag", "Ag", "Zr", "Zr", "Zr", "Ag", "Ag", "Ag", "Zr", "Zr", "Zr", "Ag", "Ag", "Ag", "Zr", "Zr", "Zr", "Ag", "Ag", "Ag"], "cartesian_positions_angstrom": [[2.17, 4.136, -14.717], [2.138, 7.501, -14.554], [2.273, 0.519, -14.481], [5.276, 4.19, -14.475], [5.434, 0.592, -14.283], [5.262, 7.308, -14.206], [0.841, 2.762, -12.763], [0.688, 9.011, -12.6], [3.961, 9.315, -12.418], [4.114, 2.462, -12.271], [3.167, 5.593, -12.269], [0.076, 5.496, -12.076], [1.752, 0.606, -12.044], [6.143, 3.559, -10.484], [4.562, 0.913, -10.432], [3.111, 3.545, -10.427], [4.629, 6.203, -10.438], [1.558, 6.18, -10.431], [6.118, 8.914, -10.381], [3.083, 8.919, -10.376], [1.522, 0.866, -10.25], [6.109, 1.781, -9.807], [3.088, 7.141, -9.812], [1.563, 4.398, -9.792], [-0.001, 7.158, -9.798], [4.619, 4.424, -9.764], [1.522, 9.73, -9.727], [4.618, 9.821, -9.73], [3.065, 1.771, -9.705], [3.079, 7.102, -7.899], [1.539, 4.429, -7.891], [6.14, 1.785, -7.888], [0.005, 7.101, -7.894], [4.624, 4.439, -7.872], [4.613, 9.785, -7.847], [3.072, 1.785, -7.834], [1.534, 9.759, -7.84], [4.616, 7.994, -7.255], [0.007, 5.332, -7.255], [3.078, 5.331, -7.26], [1.541, 7.986, -7.241], [1.524, 2.666, -7.237], [0.0, 0.008, -7.233], [4.618, 2.668, -7.228], [3.069, -0.002, -7.221], [-0.0, 0.008, -5.339], [3.074, 0.004, -5.333], [1.532, 2.668, -5.343], [0.002, 5.332, -5.354], [4.614, 2.669, -5.338], [3.076, 5.33, -5.357], [1.539, 7.99, -5.345], [4.616, 7.994, -5.353], [4.615, 9.771, -4.721], [1.536, 9.769, -4.719], [6.151, 1.779, -4.715], [4.616, 4.444, -4.723], [3.074, 1.78, -4.718], [1.538, 4.444, -4.723], [6.154, 7.105, -4.723], [3.078, 7.104, -4.723], [4.615, 9.77, -2.831], [1.538, 9.77, -2.831], [6.153, 1.776, -2.831], [4.615, 4.441, -2.831], [3.077, 1.776, -2.831], [1.538, 4.441, -2.831], [6.153, 7.105, -2.831], [3.077, 7.105, -2.831], [3.077, 8.882, -2.204], [6.153, 8.882, -2.204], [4.615, 0.888, -2.204], [3.077, 3.553, -2.204], [1.538, 0.888, -2.204], [6.153, 3.553, -2.204], [4.615, 6.217, -2.204], [1.538, 6.217, -2.204], [3.077, 8.882, -0.317], [6.153, 8.882, -0.317], [4.615, 0.888, -0.317], [3.077, 3.553, -0.317], [1.538, 0.888, -0.317], [6.153, 3.553, -0.317], [4.615, 6.217, -0.317], [1.538, 6.217, -0.317], [0.0, 0.0, 0.314], [3.077, 0.0, 0.314], [1.538, 2.664, 0.314], [0.0, 5.329, 0.314], [4.615, 2.664, 0.314], [3.077, 5.329, 0.314], [1.538, 7.993, 0.314], [4.615, 7.993, 0.314], [0.0, 0.0, 2.206], [3.077, 0.0, 2.206], [1.538, 2.664, 2.206], [0.0, 5.329, 2.206], [4.615, 2.664, 2.206], [3.077, 5.329, 2.206], [1.538, 7.993, 2.206], [4.615, 7.993, 2.206], [3.077, 8.882, 2.831], [6.153, 8.882, 2.831], [4.615, 0.888, 2.831], [3.077, 3.553, 2.831], [1.538, 0.888, 2.831], [6.153, 3.553, 2.831], [4.615, 6.217, 2.831], [1.538, 6.217, 2.831], [3.08, 8.883, 4.726], [6.157, 8.892, 4.726], [4.612, 0.89, 4.721], [3.077, 3.554, 4.72], [1.539, 0.893, 4.719], [6.154, 3.558, 4.724], [4.617, 6.221, 4.716], [1.541, 6.222, 4.717], [4.614, 9.778, 5.357], [1.548, 9.781, 5.351], [6.151, 1.779, 5.342], [4.611, 4.449, 5.344], [3.076, 1.779, 5.35], [1.544, 4.449, 5.344], [6.156, 7.114, 5.339], [3.08, 7.104, 5.35], [6.145, 1.778, 7.227], [1.547, 4.454, 7.234], [0.006, 7.12, 7.219], [4.609, 4.456, 7.233], [3.073, 1.786, 7.249], [3.084, 7.105, 7.246], [1.56, 9.789, 7.247], [4.618, 9.783, 7.26], [1.516, 2.678, 7.847], [0.001, 5.342, 7.84], [4.619, 2.684, 7.856], [1.548, 8.01, 7.853], [4.622, 7.998, 7.867], [0.017, 10.662, 7.88], [3.081, 5.337, 7.904], [3.089, 10.679, 7.906], [1.477, 2.685, 9.727], [0.004, 5.348, 9.708], [4.619, 2.699, 9.742], [1.552, 8.016, 9.726], [4.63, 7.998, 9.758], [0.035, 10.649, 9.774], [3.089, 5.342, 9.855], [3.105, 0.054, 9.869], [3.054, 1.902, 10.325], [1.498, 4.441, 10.4], [0.027, 7.106, 10.342], [6.11, 1.759, 10.428], [3.072, 7.169, 10.442], [4.67, 9.749, 10.445], [4.678, 4.441, 10.454], [1.566, 9.746, 10.475], [2.502, 2.751, 12.583], [2.98, 5.288, 12.548], [3.212, 0.241, 12.537], [0.377, 6.873, 12.65], [5.952, 9.314, 12.752], [5.974, 4.408, 12.844], [6.26, 1.421, 12.909], [2.921, 8.226, 13.18], [4.442, 2.858, 14.644], [4.558, 6.282, 14.837], [4.547, 10.253, 14.997], [1.437, 2.907, 14.998], [1.298, 6.401, 15.083], [1.309, 10.144, 15.098], [3.137, 8.269, 16.717], [3.152, 1.259, 16.87], [3.166, 4.658, 16.838], [6.024, 8.264, 16.778], [6.019, 1.339, 16.802], [6.021, 4.567, 16.777], [1.351, 6.476, 18.564], [1.346, 10.091, 18.532], [1.337, 2.968, 18.712], [4.588, 6.509, 18.572], [4.588, 10.059, 18.525], [4.591, 2.953, 18.737], [3.129, 8.31, 20.335], [3.13, 1.114, 20.434], [3.148, 4.774, 20.435], [6.069, 8.317, 20.33], [6.052, 1.073, 20.444], [6.043, 4.812, 20.45], [1.35, 6.581, 22.202], [1.356, 9.987, 22.259], [1.342, 2.958, 22.157], [4.592, 6.663, 22.189], [4.58, 9.963, 22.242], [4.593, 2.911, 22.163], [3.175, 8.249, 24.149], [3.151, 1.178, 23.978], [3.152, 4.792, 23.896], [6.035, 8.283, 24.147], [6.039, 1.138, 23.979], [5.984, 4.79, 23.901]]}}], "notes_on_the_results": {"notes": ["the search could add or remove atoms at the chemical potentials given, as if from a reservoir, and the interface energy includes what that gained; had the two crystals been their only source, with pure elements left over, the same cells would give 1.80 J/m², or less if those elements reacted in turn"]}, "run_times": ["structure search with the learned potential PET-MAD (201 atoms): 954 s on 16 vCPUs (AMD EPYC).", "r²SCAN relaxation in our DFT code (201 atoms): 453 s on 16 vCPUs (Intel Xeon).", "r²SCAN single point in our DFT code (201 atoms): 909 s on 16 vCPUs (AMD EPYC)."]}